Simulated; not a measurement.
{"formula": "MgZn7O8", "space_group": "Cm", "property": "Seebeck coefficient against doping and temperature", "of": {"carriers": "holes"}, "method": {"name": "Boltzmann equation at a constant relaxation time, on HSE06's bands with spin–orbit coupling, as our own script fitted them to its levels and r²SCAN's", "program": "The DFT code and BoltzTraP2 26.3.1"}, "notes": ["BoltzTraP2 interpolated the bands from 162 k-points that symmetry leaves distinct, and misses further points near the edges by about 1 meV.", "Each mass is that of one parabolic band with as many holes and the same conductivity or Seebeck coefficient.", "The values without an axis are for grains of all orientations side by side. In so low a symmetry the axes are the conductivity's principal ones, which are found anew at each doping and temperature.", "While one sign of carrier conducts, the coefficient depends on how the relaxation time changes with energy, and not on its length. The second set of values has scattering in proportion to the density of states, which in doped crystals missed measurements by more, nearly always falling short, and sometimes had the wrong sign.", "Doping only moves the Fermi level in the static crystal's bands, which is crude at 10²¹ per cm³. Phonon drag and polarons are left out, and whether the crystal can be so doped or so heated isn't calculated.", "The remaining notes are on the crystal's structure and ground state.", "The gap of an oxide of Zn, Cd, In or tetravalent Sn in r²SCAN is often half the real one."], "caution": "Some of these results are doubtful; see the notes after them.", "values": {"net_doping_per_cm3": [1e+18, 1e+19, 1e+20, 1e+21], "seebeck_coefficient_microvolt_per_K": {"300 K": [649, 452, 260, 107], "600 K": [755, 557, 360, 178], "900 K": [808, 610, 412, 221]}, "seebeck_coefficient_with_scattering_by_density_of_states_microvolt_per_K": {"300 K": [568, 372, 190, 67], "600 K": [685, 487, 293, 127], "900 K": [747, 549, 352, 170]}, "seebeck_coefficient_by_axis_microvolt_per_K": {"best conducting": {"300 K": [641, 444, 253, 104], "600 K": [750, 552, 356, 177], "900 K": [806, 608, 410, 220]}, "second": {"300 K": [647, 450, 258, 105], "600 K": [751, 553, 357, 175], "900 K": [804, 606, 408, 217]}, "third": {"300 K": [664, 467, 275, 114], "600 K": [766, 568, 371, 185], "900 K": [815, 617, 419, 226]}}, "conductivity_over_relaxation_time_1e18_per_ohm_m_s": {"300 K": [0.013, 0.13, 1.3, 13], "600 K": [0.013, 0.13, 1.3, 12], "900 K": [0.012, 0.12, 1.2, 12]}, "conductivity_over_relaxation_time_by_axis_1e18_per_ohm_m_s": {"best conducting": {"300 K": [0.015, 0.15, 1.5, 14], "600 K": [0.014, 0.14, 1.4, 13], "900 K": [0.013, 0.13, 1.3, 13]}, "second": {"300 K": [0.015, 0.15, 1.4, 13], "600 K": [0.014, 0.14, 1.4, 13], "900 K": [0.013, 0.13, 1.3, 12]}, "third": {"300 K": [0.0097, 0.097, 0.98, 11], "600 K": [0.01, 0.1, 1.0, 11], "900 K": [0.01, 0.1, 1.0, 10]}}, "fermi_level_below_the_valence_band_top_eV": {"300 K": [-0.12, -0.06, 0.0, 0.11], "600 K": [-0.31, -0.19, -0.07, 0.08], "900 K": [-0.52, -0.34, -0.16, 0.04]}, "conductivity_mass_in_electron_masses": {"300 K": [2.1, 2.1, 2.1, 2.2], "600 K": [2.2, 2.2, 2.2, 2.3], "900 K": [2.3, 2.3, 2.3, 2.4]}, "seebeck_mass_in_electron_masses": {"300 K": [3.3, 3.4, 3.4, 3.9], "600 K": [3.8, 3.8, 3.8, 4.0], "900 K": [3.8, 3.8, 3.8, 3.8]}, "highest_power_factor_over_relaxation_time_1e10_W_per_m_K2_s": {"300 K": 14, "600 K": 39, "900 K": 58}, "doping_at_that_power_factor_per_cm3": {"300 K": 1e+21, "600 K": 1e+21, "900 K": 1e+21}, "seebeck_coefficient_at_that_power_factor_microvolt_per_K": {"300 K": 107, "600 K": 178, "900 K": 221}, "gap_of_these_bands_eV": 2.81}, "structure": {"cell": {"a": 10.398, "b": 6.478, "c": 7.649, "beta": 132.82}, "sites": [["Mg", "2a", 0, 0, 0], ["Zn", "2a", 0.0854, 0, 0.6678], ["Zn", "2a", 0.5023, 0, 0.0019], ["Zn", "2a", 0.5832, 0, 0.6656], ["Zn", "4b", 0.2499, 0.2514, 0.4994], ["Zn", "4b", 0.3349, 0.2482, 0.167], ["O", "2a", 0.1894, 0, 0.9999], ["O", "2a", 0.2754, 0, 0.6672], ["O", "2a", 0.6926, 0, 0.0006], ["O", "2a", 0.775, 0, 0.6682], ["O", "4b", 0.0245, 0.2493, 0.166], ["O", "4b", 0.441, 0.2505, 0.5001]], "relaxed_in": "r²SCAN", "starting_structure": "an ordered model of a disordered alloy, made by putting other elements into a structure from the Materials Project or the Crystallography Open Database and relaxing it with the learned potential PET-OMat"}, "ground_state": {"method": "r²SCAN", "program": "dft", "energy_above_hull_meV_per_atom": 12, "magnetic_order": "none"}, "notes_on_the_results": {"notes": ["The bands are r²SCAN's, corrected by a fit to HSE06's own levels at 40 k-points. Near the edges the fit misses a point that is left out of it by about 2 meV, on average.", "The bands have a gap of 2.81 eV, against a gap of 1.53 eV in r²SCAN with spin–orbit coupling.", "Within 0.3 eV of their top, the valence bands have maxima at Γ (one valley, shared by 2 bands) and at Γ (one valley, with one spin, 0.07 eV lower). Where the coupling parts the spins, a valley that is named for a point may lie beside it.", "The highest power factor is sought among the dopings of 10¹⁷ to 10²¹ per cm³ that give the coefficient the carriers' own sign, and leave the Fermi level within 0.5 eV of the gap. At 300, 600 and 900 K it is still rising at one of those limits."], "on_the_method": {"known_error": "In our only tests with gaps over 1 eV in r²SCAN, on three oxides and TiCoSb, whose gaps reach 2.2 eV, it fell short of all 14 measured coefficients, typically by a third."}}, "run_times": {"this_property": ["r²SCAN+SOC single point with band energies, 5 runs (16 atoms, 45 k-points): from 14 s (bands at 6 k-points) to 41 s (bands at 74 k-points) on 16 vCPUs (AMD EPYC), summing to 2.1 min.", "Gaussian-process model of a hybrid's correction to the bands, 3 runs: 2 s each on 4 vCPUs (AMD EPYC), summing to 6 s.", "HSE06+SOC single point with band energies, 3 runs (16 atoms, 3×3×3 k-mesh, light settings): from 2.4 min (bands at 9 k-points) to 4.3 min (bands at 12 k-points) on 16 vCPUs (AMD EPYC), summing to 9.4 min.", "BoltzTraP2, band interpolation and Boltzmann transport (16 atoms, 22 bands, 162 irreducible k-points): 11 s on 4 vCPUs (AMD EPYC).", "BoltzTraP2, band interpolation and search for valleys (16 atoms, 22 bands, 162 irreducible k-points): 3 s on 4 vCPUs (AMD EPYC).", "Together these used 3.1 vCPU-hours."]}}